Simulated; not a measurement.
{"material": "amorphous Sn₃₉In₂₄Ga₂₁Zn₁₆ oxide", "nominal_atomic_percent": {"Ga": 8.03, "In": 9.18, "O": 61.76, "Sn": 14.91, "Zn": 6.12}, "how_its_cells_were_made": "The learned potential PET-MAD-S 1.6 cooled 6 melts of about 101 atoms (starting temperature 3300 to 3900 K) at 72 to 85 K/ps, with its pressure corrected to DFT's, to 45% of their starting temperature, and then to 300 K in a few ps. VASP, in r²SCAN+rVV10 without spin, then relaxed each glass's atoms and volume at 0 K. Springs kept the hot anions from pairing. So fast a quench leaves more disorder than a real glass has, and the composition may really crystallise or unmix.", "cell": "Number 3 of 6. One cell's values scatter about the glass's.", "atoms_in_the_cell": {"Ga": 8, "In": 10, "O": 63, "Sn": 15, "Zn": 6}, "structure": {"method": "A learned potential's quench, last relaxed in r²SCAN+rVV10 by our DFT code.", "cubic_cell_side_angstrom": 10.87, "positions_angstrom": {"Ga": [[7.46, 4.99, 0.51], [5.13, 6.22, 9.63], [1.82, 6.0, 8.78], [6.75, 0.28, 0.13], [10.01, 1.2, 0.06], [9.83, 4.05, 1.99], [7.39, 2.05, 2.25], [1.95, 8.46, 2.94]], "In": [[0.88, 3.32, 6.16], [7.84, 6.72, 3.68], [0.09, 5.99, 4.12], [3.33, 8.64, 7.87], [3.49, 0.88, 2.98], [9.65, 9.46, 2.27], [7.23, 8.12, 0.56], [7.73, 2.06, 8.09], [5.5, 10.75, 6.23], [5.92, 9.29, 3.45]], "O": [[1.12, 4.59, 9.7], [3.11, 9.66, 9.73], [3.3, 0.11, 1.09], [3.85, 2.69, 9.24], [5.75, 1.67, 1.39], [4.07, 2.8, 3.61], [5.86, 9.81, 1.21], [4.78, 10.79, 4.24], [0.06, 0.18, 1.57], [4.99, 7.39, 0.26], [9.27, 8.53, 7.95], [3.68, 5.56, 3.21], [9.63, 2.13, 9.11], [9.38, 8.25, 0.52], [9.85, 7.29, 5.35], [3.26, 10.74, 6.85], [9.12, 5.19, 3.42], [7.37, 9.7, 9.99], [1.78, 7.26, 4.33], [1.2, 1.46, 5.1], [4.37, 4.71, 5.85], [1.23, 1.44, 10.2], [6.44, 1.64, 9.74], [7.81, 8.62, 2.71], [0.05, 7.85, 2.7], [10.65, 10.69, 6.82], [5.66, 4.77, 10.75], [0.68, 7.45, 9.0], [1.63, 2.3, 7.68], [1.82, 10.18, 3.78], [7.07, 2.3, 4.08], [9.74, 5.6, 8.24], [9.47, 5.42, 0.49], [3.36, 3.6, 0.85], [10.61, 10.47, 9.92], [1.78, 4.39, 4.58], [6.79, 4.82, 4.82], [8.98, 1.87, 6.09], [3.95, 8.41, 2.61], [10.35, 2.96, 0.56], [9.74, 2.65, 3.35], [7.18, 9.95, 5.13], [7.4, 7.1, 6.78], [6.92, 6.32, 1.71], [5.69, 5.47, 7.99], [5.42, 9.18, 7.66], [7.9, 3.65, 1.64], [1.49, 8.63, 6.74], [5.94, 7.28, 4.24], [1.78, 2.11, 2.48], [1.5, 5.78, 6.91], [7.09, 7.06, 9.49], [5.26, 1.96, 6.52], [1.88, 8.7, 1.01], [9.82, 10.64, 4.03], [10.18, 4.47, 5.66], [7.62, 10.85, 7.49], [3.45, 6.75, 9.01], [8.32, 0.76, 1.13], [4.01, 7.36, 6.19], [0.72, 4.99, 2.2], [7.65, 3.82, 6.97], [7.96, 4.2, 9.68]], "Sn": [[10.02, 4.16, 9.78], [10.71, 7.29, 7.12], [5.42, 3.23, 4.96], [3.97, 9.07, 0.66], [5.05, 2.86, 10.76], [0.25, 1.2, 3.35], [8.87, 10.78, 5.83], [1.58, 10.52, 0.05], [7.31, 8.82, 8.18], [7.74, 5.51, 8.12], [8.56, 3.54, 5.01], [1.53, 10.42, 5.82], [2.9, 5.96, 5.25], [5.7, 6.31, 6.07], [2.54, 4.0, 2.64]], "Zn": [[3.51, 1.76, 7.63], [10.1, 8.64, 9.69], [2.18, 3.05, 10.21], [0.26, 1.02, 8.36], [4.95, 6.55, 2.24], [10.66, 6.8, 1.11]]}}, "density": {"method": "The volume that VASP's r²SCAN+rVV10 gave after the learned potential's quench.", "known_error": "It was 4% from the measured density (root mean square) in 45 oxide glasses and dense films.", "g_per_cm3": 6.32}, "thermal_conductivity": {"method": "Calculated by the harmonic theory of Allen and Feldman, in r²SCAN+rVV10 without spin, by our plane-wave PAW DFT code. That relaxed the cell's atoms again at its volume, to 0.003 eV/Å, and found its force constants by perturbation theory, at 500 eV and Γ. They were interpolated to 4×4×4 wavevectors, with the long-ranged forces of the Born charges. A mode's diffusivity sums its couplings to the others by the heat flux, and we gave that sum's delta function a Gaussian's standard deviation of 1 meV, which is four spacings of the lower half of the modes. The modes have Bose–Einstein statistics, and the structure is frozen at every temperature. Anharmonicity, the long free paths of sound waves, any electrons' heat and a film's interfaces are left out.", "known_error": "It usually reads low, and it failed its check on films. For about 55 bulk oxide glasses at room temperature, it gave a median 0.8 of the measured value, and 0.65 to 1.1 for eight in ten. About a quarter of those were measured as diffusivities, which we multiplied by our own heat capacities. For 19 oxide and nitride films the median was 0.8 too, but that range was 0.5 to 1.6, and it predicted the changes between one laboratory's films no better than assuming none. In–Zn and In–Ga–Zn oxides read 0.45 to 0.75, and no oxide of Hf or Zr could be checked. Other temperatures are nearly unchecked, and the cold values can be much lower still, as Si₃N₄'s was at 100 K.", "at_300_k_w_per_m_k": 0.826, "along_x_y_and_z_at_300_k_w_per_m_k": [0.866, 0.765, 0.848], "by_temperature_w_per_m_k": {"100 K": 0.445, "150 K": 0.596, "200 K": 0.702, "250 K": 0.775, "300 K": 0.826, "400 K": 0.888, "500 K": 0.922, "600 K": 0.942}}, "dielectric_response": {"method": "Perturbation theory in r²SCAN+rVV10 by our DFT code, on a shifted 2×2×2 mesh, with the ions' part from the harmonic modes at Γ. One soft mode can dominate that part in a cell.", "known_error": "These weren't themselves checked against measurements. In 356 oxide cells both constants were a median 2% above those of a method in VASP, whose static constant erred by about 25% against measured oxides. That one was 1.6 to 1.8 times too high for five of nine films with much La or Zr, and only 0.4 to 0.6 of the four highest measured constants, those of Nb₂O₅, SrTa₂O₆, LaLuO₃ and a bismuth borate.", "electronic_dielectric_constant": 4.22, "static_dielectric_constant": 15.0, "mean_born_charges_e": {"Ga": 3.08, "In": 3.33, "O": -2.08, "Sn": 3.98, "Zn": 2.2}}, "run_times": ["r²SCAN+rVV10 relaxation, perturbation theory with a field and Allen–Feldman sums in our DFT code (102 atoms): 710 s on 16 vCPUs (AMD EPYC)."]}